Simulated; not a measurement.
{"formula": "Cu2O", "space_group": "Pn-3m", "property": "a dopant's or impurity's charge states, levels and formation energy", "of": {"defect": "interstitial Na"}, "series": ["Guests between the atoms in Cu2O (Pn-3m)", "Na between the atoms in different crystals"], "results": {"r²SCAN": {"method": {"name": "r²SCAN supercell at one k-point, searched from several starting structures in PBEsol, corrected for its size, and set against HSE06's band edges, with the energies of the states that are stable or nearly so from a larger supercell of 120 atoms", "program": "VASP 6.6.1 for the supercells and the alignment of the band edges, and our DFT code for the host's permittivities, gap in HSE06 and competing phases, with our own scripts for the search, the relaxations and the size correction", "known_error": "As it's run here, against 10 measured levels of interstitials (all in Si or Ge), this method was 0.08 eV off on average, or 7% of the gap (18% at worst), where guessing mid-gap is 27% off. Any that it didn't find in the gap (2) count as at its edge. That passed our mark. The tests of the method as it's run here weren't blind: the calculation, and our rules for which values count, were refined after results on those cases had been seen, though nothing was fitted to them. Formation energies were checked only for 8 interstitial 3d metals in Si, and were 0.43 eV (16%) from measured ones on average, and mostly too low.", "formation_energies": "They are VASP's, all raised by 0.16 eV, which is our DFT code's difference from it on single points at a charge of +1, each with its own elements. That is because VASP's PAW files here are lighter."}, "values": {"host_band_gap_in_HSE06_eV": 2.03, "stable_charges": [1, 0], "transition_levels": [{"charges": "+1/0", "above_valence_band_eV": 1.47, "below_conduction_band_eV": 0.56}], "formation_energy_with_fermi_level_at_valence_band_top_eV": {"+1": 1.16, "0": 2.63, "-1": 4.67}, "formation_energy_with_fermi_level_in_mid_gap_eV": 2.18, "growth_for_these_energies": {"favours_the_defect": "most", "chemical_potentials_from_elements_at_0_K_eV": {"Na": -1.89}, "in_equilibrium_with": ["the phases into which the crystal would decompose, in its place", "solid CuO from the Materials Project", "solid NaCu₂O₂ from the Materials Project"]}, "unpaired_electrons": {"+1": 0, "0": 1}}, "bader_charges": {"method": "Bader's partition of r²SCAN's density in our DFT code, on VASP's structures and spins, in units of e. They are usually much smaller than formal charges.", "by_the_cell's_charge": {"+1": {"guest": 0.84, "nearest_neighbours": [{"element": "Cu", "count": 2, "mean_charge": 0.47, "in_the_perfect_crystal": 0.57}, {"element": "O", "count": 4, "mean_charge": -1.17, "in_the_perfect_crystal": -1.15}]}, "0": {"guest": 0.85, "nearest_neighbours": [{"element": "Cu", "count": 2, "mean_charge": 0.47, "in_the_perfect_crystal": 0.57}, {"element": "O", "count": 4, "mean_charge": -1.17, "in_the_perfect_crystal": -1.15}]}}}, "second_code": {"method": "Our DFT code repeated the stable states in r²SCAN as single points on VASP's structures and spins, with its own PAW files and its own energies of the elements. It then searched each for a lower electronic state, with the spin free and the atoms held. The structures, the band edges, any change in a larger supercell and any hydrogen-like estimate are taken from the first calculation, so those aren't checked.", "levels_above_valence_band": {"(+1/0)": {"VASP_eV": 1.47, "dft_eV": 1.55, "difference_as_percent_of_the_gap": 3.8}}, "formation_energy_from_the_elements_in_mid_gap": {"dft_eV": 0.28, "difference_as_percent": 128.0}, "search_by_charge": {"+1": "It found no state more than 0.05 eV lower.", "0": "It found no state more than 0.05 eV lower."}}, "g0w0": {"method": "Our DFT code ran G₀W₀ from r²SCAN, without spin–orbit coupling, on the host's own cell, with a k-mesh of 4×4×4, and on the defect's closed shells, with the supercell's 54 sites and one k-point. A closed shell's quasiparticle gives the level with the atoms held, and our own code corrects that for the cell's size, taking its charge as a point. VASP's energy of the relaxation that follows is added where an electron leaves, and subtracted where one arrives. A level that takes several electrons at once is the mean of its steps. These levels weren't converged in the cell's size or checked against measurements, and a d or f level can depend strongly on the functional from which G₀W₀ starts.", "host's_gap_eV": 1.7, "levels": {"(+1/0)": {"r²SCAN's_level_as_percent_of_HSE06's_gap": 72, "G₀W₀'s_level_above_its_valence_band_eV": 1.28, "as_percent_of_its_gap": 75, "steps": [{"from_charge": 1, "to_charge": 0, "G₀W₀'s_level_with_the_atoms_held_eV": 1.4, "r²SCAN's_relaxation_energy_eV": 0.22, "doubt": "Relaxed from its copy nearest the initial structure, the final state lies 0.20 eV higher in this supercell, so the relaxation energy is unsure by at least that difference.", "change_in_a_larger_supercell_eV": 0.1}]}}}}, "HSE06": {"method": {"name": "HSE06 supercell at one k-point, with the atoms relaxed from where r²SCAN left them after a search in PBEsol, and corrected for its size, with r²SCAN's changes of energy in a larger supercell of 120 atoms", "program": "Our DFT code, after the semilocal runs in VASP 6.6.1, with our own scripts for the search, the relaxations and the size correction", "known_error": "As it's run here, against 9 measured levels of interstitials (all in Si or Ge), this method was 0.13 eV off on average, or 12% of the gap (28% at worst), where guessing mid-gap is 26% off. Any that it didn't find in the gap (2) count as at its edge. That missed our pass mark, since it lacked over a fifth of the levels. It gave no value for 1 more. The tests of the method as it's run here weren't blind: the calculation, and our rules for which values count, were refined after results on those cases had been seen, though nothing was fitted to them."}, "values": {"host_band_gap_eV": 2.03, "stable_charges": [1, 0], "further_charges_may_be_stable": true, "transition_levels": [{"charges": "+1/0", "above_valence_band_eV": 1.72, "below_conduction_band_eV": 0.32}], "capture_of_a_carrier": {"charge_before": 0, "captures": "hole", "zero_phonon_line_eV": 1.72, "relaxation_energy_eV": 0.61, "mean_phonon_energy_meV": 27, "huang_rhys_factor": null, "classical_barrier_to_nonradiative_capture_eV": 0.49, "emission_peak_if_radiative_eV": 1.1, "emission_width_at_300_K_eV": 0.44}}}, "DD-RSH-CAM": {"method": {"name": "DD-RSH-CAM supercell at one k-point, with the atoms relaxed from where r²SCAN left them after a search in PBEsol, and corrected for its size, with r²SCAN's changes of energy in a larger supercell of 120 atoms", "program": "Our DFT code, after the semilocal runs in VASP 6.6.1, with our own scripts for the search, the relaxations and the size correction", "known_error": "As it's run here, against 9 measured levels of interstitials (all in Si or Ge), this method was 0.23 eV off on average, or 20% of the gap (54% at worst), and mostly too high, where guessing mid-gap is 26% off. Any that it didn't find in the gap (2) count as at its edge. That missed our pass mark, since it lacked over a fifth of the levels. It gave no value for 1 more. The tests of the method as it's run here weren't blind: the calculation, and our rules for which values count, were refined after results on those cases had been seen, though nothing was fitted to them."}, "values": {"host_band_gap_eV": 2.34, "stable_charges": null, "transition_levels": [{"charges": "+1/0", "above_valence_band_eV": null, "below_conduction_band_eV": null}]}}}, "formation_energy_from_the_elements_in_mid_gap": {"about": "The guest comes from its element at 0 K, and any atom that it replaces returns to its own, so no compound limits their chemical potentials. The Fermi level is in the middle of HSE06's gap, and each method has its own lowest charge there. The elements have r²SCAN's structures and magnetic orders in each method, but for weak moments and moves worth under 0.05 eV, and any change that r²SCAN found in a larger supercell is added in each. Unless it's noted otherwise, the r²SCAN and rev-vdW-DF2 values are VASP's, shifted by our DFT code's difference from it on single points in r²SCAN. The HSE06 value comes from the same code and supercells as its levels, with no dispersion forces. The rev-vdW-DF2 value comes from single points in VASP on r²SCAN's structures and spins, at each charge within 0.5 eV of the lowest in r²SCAN. HSE06's and rev-vdW-DF2's formation energies haven't been checked against measurements.", "r²SCAN": {"program": "VASP, shifted towards our DFT code", "charge": 1, "energy_eV": 0.28}, "HSE06": {"program": "our DFT code", "charge": 1, "energy_eV": 0.95, "by_charge_with_fermi_level_at_valence_band_top_eV": {"+1": -0.07, "0": 1.65}}, "rev-vdW-DF2": {"program": "VASP, shifted towards our DFT code", "charge": 1, "energy_eV": 0.43}, "agreement": {"on_the_sign": "they agree", "spread_eV": 0.67, "spread_as_percent_of_the_mean_size": 121}}, "explaining_quantities": {"about": "These are for the first supercell, and the charges that came out stable, except those whose energy is only an estimate. Each functional relaxes from the last one's structure, and stops once it's predicted to gain under 8 meV more (16 in r²SCAN, after its first step), so distances may be a few hundredths of an Å off its own minimum, or still the last one's. One k-point can split bonds that should be equal, by as much as 6% for a soft centre in a narrow gap, and so a splitting of that size doesn't show a real distortion. A guest's move off its site may be false too. Orbitals are Kohn–Sham ones at the supercell's one k-point, which misses the band edges, and count from that functional's own valence-band top with no correction for the cell's charge, so they aren't transition levels. The nearest atoms needn't all be bonded.", "host_band_edges_on_r²SCAN's_structure_with_the_mean_potentials_aligned": {"r²SCAN": {"valence_band_top_eV": 0.0, "conduction_band_bottom_eV": 0.79}, "HSE06": {"valence_band_top_eV": -0.82, "conduction_band_bottom_eV": 1.21}}, "host_static_permittivity_in_r²SCAN_principal_values": [9.2, 9.2, 9.2], "r²SCAN": {"moments_and_shares": "within VASP's atomic spheres", "by_charge": {"+1": {"nearest_atoms_Å": {"O": [2.23, 2.23, 2.24, 2.24], "Cu": [2.51, 2.53]}, "largest_move_of_a_host_atom_Å": 1.04, "the_cell's_moment_μB": 0, "highest_filled_orbital": {"eV": -0.17, "percent_on_the_guest": 0}, "lowest_empty_orbital": {"eV": 0.92, "percent_on_the_guest": 0}}, "0": {"no_atom_moved_in_this_functional": true, "nearest_atoms_Å": {"O": [2.21, 2.24, 2.25, 2.27], "Cu": [2.67, 2.68, 2.75]}, "largest_move_of_a_host_atom_Å": 1.33, "the_cell's_moment_μB": 1, "moment_on_the_guest_μB": 0.0, "highest_filled_orbital": {"eV": 0.48, "percent_on_the_guest": 0}, "lowest_empty_orbital": {"eV": 0.7, "percent_on_the_guest": 0}}}}, "HSE06": {"moments_and_shares": "Hirshfeld's and Voronoi's, in our DFT code", "by_charge": {"+1": {"nearest_atoms_Å": {"O": [2.27, 2.27, 2.28, 2.29], "Cu": [2.45, 2.46, 2.73, 2.74, 2.74, 2.75]}, "largest_move_of_a_host_atom_Å": 0.97, "the_cell's_moment_μB": 0, "highest_filled_orbital": {"eV": -0.15, "percent_on_the_guest": 0}, "lowest_empty_orbital": {"eV": 2.19, "percent_on_the_guest": 1}}, "0": {"nearest_atoms_Å": {"O": [2.23, 2.27, 2.27, 2.3], "Cu": [2.63, 2.64, 2.7, 2.79]}, "largest_move_of_a_host_atom_Å": 1.3, "the_cell's_moment_μB": 1, "moment_on_the_guest_μB": 0.01, "highest_filled_orbital": {"eV": 0.94, "percent_on_the_guest": 1}, "lowest_empty_orbital": {"eV": 1.9, "percent_on_the_guest": 1}}, "-1": {"is_settled": false, "nearest_atoms_Å": {"O": [2.24, 2.25, 2.27, 2.29], "Cu": [2.67, 2.67, 2.71, 2.79]}, "largest_move_of_a_host_atom_Å": 1.34, "the_cell's_moment_μB": 0, "highest_filled_orbital": {"eV": 1.17, "percent_on_the_guest": 1}, "lowest_empty_orbital": {"eV": 2.39, "percent_on_the_guest": 1}}}}, "DD-RSH-CAM": {"moments_and_shares": "Hirshfeld's and Voronoi's, in our DFT code", "by_charge": {"+1": {"is_settled": false, "nearest_atoms_Å": {"O": [2.28, 2.28, 2.28, 2.29], "Cu": [2.44, 2.45, 2.71, 2.72, 2.72, 2.73]}, "largest_move_of_a_host_atom_Å": 0.95, "the_cell's_moment_μB": 0, "highest_filled_orbital": {"eV": -0.1, "percent_on_the_guest": 0}, "lowest_empty_orbital": {"eV": 2.58, "percent_on_the_guest": 1}}, "0": {"is_settled": false, "nearest_atoms_Å": {"O": [2.22, 2.27, 2.28, 2.32], "Cu": [2.6, 2.64, 2.69, 2.76]}, "largest_move_of_a_host_atom_Å": 1.3, "the_cell's_moment_μB": 1, "moment_on_the_guest_μB": 0.0, "highest_filled_orbital": {"eV": 1.23, "percent_on_the_guest": 0}, "lowest_empty_orbital": {"eV": 3.01, "percent_on_the_guest": 2}}}}}, "structure": {"host": {"relaxed_in": "r²SCAN", "relaxed_by": "our DFT code", "origin_choice": 2, "cell": {"a": 4.247}, "sites": [["Cu", "4b", 0, 0, 0], ["O", "2a", 0.25, 0.25, 0.25]], "starting_structure": "a measured one from the Crystallography Open Database"}, "defect_in_r²SCAN": {"supercell_vectors_Å": [[0.0, -4.247, -8.493], [-8.493, 0.0, 4.247], [-4.247, 8.493, 0.0]], "the_16_nearest_atoms_from_the_guest_by_charge_Å": {"+1": [["O", -1.01, -0.11, 1.98], ["O", 1.0, 2.0, -0.03], ["O", -0.96, 0.05, -2.02], ["O", 1.08, -1.96, 0.02], ["Cu", 0.06, -1.82, 1.72], ["Cu", 0.02, 1.79, -1.78], ["Cu", -2.26, -1.06, -1.25], ["Cu", -2.27, 1.07, 1.22], ["Cu", 2.29, 1.22, 1.06], ["Cu", 2.31, -1.16, -1.13], ["Cu", -0.07, 1.02, 3.1], ["Cu", 0.1, -3.11, -1.05], ["Cu", -0.01, 3.16, 0.99], ["Cu", -0.04, -0.99, -3.23], ["O", -3.14, -2.13, -0.02], ["O", -3.09, 2.21, -0.01]], "0": [["O", 0.06, -1.99, -0.98], ["O", 0.06, 1.92, -1.16], ["O", 1.97, 0.09, 1.08], ["O", -2.0, 0.44, 0.97], ["Cu", 1.86, -1.88, 0.32], ["Cu", -1.45, 2.24, 0.21], ["Cu", -1.07, -1.17, -2.25], ["Cu", 1.12, 1.25, 2.3], ["Cu", -1.44, -0.67, 2.38], ["Cu", 1.25, 1.18, -2.35], ["Cu", -1.13, -3.0, 0.04], ["Cu", -3.14, -0.72, 0.06], ["Cu", 1.02, 3.1, -0.04], ["Cu", 3.11, 1.15, 0.06], ["O", -2.16, 0.11, -3.07], ["Cu", 0.66, -2.81, 2.48]]}}}, "notes": {"on all the methods": ["Charges from +1 to −1 were calculated, in a supercell of 54 atoms whose images lie 9.5 Å apart. There, at one mean-value k-point, away from Γ, VASP relaxed 45 defect structures with PBEsol, and then, with r²SCAN, the best at each charge that the defect held. A relaxation stops, often at its first step in the second functional, once it is predicted to gain under 4 meV more in the first or 8 meV in the second (16 after its first step), and that gain is counted. One that runs out of steps may have up to 50 meV left. The size correction (after Kumagai and Oba) uses a static permittivity of 9.2. Of the structures in PBEsol, 36 began from random places, at charges of +1, 0 and −1, and five of these came to no usable end. Where PBEsol left other forms near the best there, the lowest few were relaxed in r²SCAN too. That stage, with its finds carried to nearby charges, lowered the first supercell's own state by 0.10 eV at +1.", "Only its likeliest places and some random ones were calculated, so a lower one may have been missed.", "A guest that takes a host atom's site, and leaves that atom between the others, can count as this defect too, but the search often misses such forms. The values aren't compared with those of the two as separate defects, which may cost less.", "Only the nearest neighbours are listed, so longer bonds may be left out.", "Every value leaves out spin–orbit coupling, which in r²SCAN narrows the host's gap by 0.09 eV (11%).", "The host was relaxed with its symmetry kept. On a coarser k-mesh that both codes took, VASP's gap with the supercell's PAW files differs from our DFT code's in HSE06 by +0.007 eV (+0.4%), and in DD-RSH-CAM by +0.018 eV (+0.8%).", "DD-RSH-CAM's share of exact exchange comes from the electronic permittivity in r²SCAN, and wasn't made self-consistent. Fitted to the screening in the random-phase approximation on r²SCAN's bands, its inverse range is 1.37 Å⁻¹.", "The search can still miss a lower structure. In 91 settled defects of a random sample, twelve further random starting structures at each charge that they held lowered the least energy at some Fermi level by over 0.1 eV in 11, in r²SCAN's first supercell. The median of those falls was 0.4 eV (17% of the gap), and the largest 1.9 eV. Counting unstable charges too, 27 of 424 states fell by over 0.1 eV. This record's values include no such further random structures.", "At a charge of +1, the stage with random starts replaced the search's earlier state, for a gain of under 0.5 eV. That earlier state didn't go on to any larger supercell or hybrid, where it could be the lower. ", "To scale any error here, 0.1 eV is 4.9% of this crystal's gap in HSE06. The tests and other runs of ours that the methods' notes cite mostly used earlier builds of the programs."], "on r²SCAN": ["Aligned by the mean electrostatic potential, HSE06's valence-band top lies 0.82 eV below r²SCAN's, and its conduction-band bottom 0.42 eV above r²SCAN's, whose gap is 0.79 eV with the supercell's settings. Unless it is said below, a deep level stays put while those edges move, so its depth changes by that edge's shift.", "With r²SCAN, VASP also relaxed the states that are stable or nearly so in a larger supercell, of 120 atoms whose images lie 12.7 Å apart, and corrected them likewise. That changed their energies by −0.01 eV at +1 and +0.10 eV at 0. The results include those changes, while the structures and the relaxation that follows a capture are the first cell's. Any other charge takes the change of the nearest one that was repeated. Counting from the valence-band top, the first cell alone gave (+1/0) at 1.37 eV. A still larger cell might move (+1/0) by up to as much again, either way.", "Where one more hole or electron leaves the structure and the other spins much as they were, the number of such carriers that are taken to move with their band edge grows by at most one, and beyond the stable charges it doesn't fall. ", "No negative state was found to be stable in the gap (though the crossing (0/−1) lies only 0.01 eV inside the conduction band).", "At a charge of +1, it has 4 O at 2.23 Å and 2 Cu at 2.52 Å, and 2 Cu atoms have moved 1.0 Å away from it. At a charge of 0, with one unpaired electron and 60% of the atoms' spin on six Cu and two O, it has 4 O at 2.21 to 2.27 Å and 2 Cu at 2.67 Å, and 2 Cu atoms have moved 1.1 to 1.3 Å away from it.", "These energies put the crystal 34 meV per atom above its competing phases of other formulas, so it is taken as level with them, which narrows the chemical potentials' range or fixes them. From its element at 0 K, whatever else that would form, it costs 1.89 eV less.", "Of that relaxation, 0.03 eV is the correction for the cell's size, mostly for the ions' polarisation beyond it. The motion and its forces are only those within the cell. By the forces that set off that motion, the phonons' mean energy is 22 meV. That makes the band 0.15 eV wide at half its height in the cold, and 0.23 eV at 300 K. The two states' parabolas cross 2.3 eV up, which is the classical barrier to capture without light. Any error in HSE06's gap passes into these energies. The two charges' structures weren't found in matching places and orientations, and copies that are alike in the crystal can differ in energy in this supercell at its one k-point. So the final state was relaxed again from its copy nearest the initial structure, and ended 0.08 eV higher. The forces lead towards that copy, so the relaxation and distance above are to it. Stiff modes rule the phonons' mean energy, and far softer ones the atoms' motion, so that Huang–Rhys factor can't be trusted. In our tests of an earlier version of this method in GaN, emission peaks were 0.15 to 0.9 eV too low, or 4 to 26% of its gap.", "O₂ is taken as no richer than at 1000 K and 1 bar, and all else is at 0 K.", "At a charge of −1, where it isn't stable, the last carriers may be the band's own, which only so small a cell holds near the defect.", "The chemical potentials rest on energies at 0 K in r²SCAN, by our DFT code, of the elements, the host and any competing phases, each relaxed within its symmetry and searched for lower magnetic states in small cells. Those phases were picked from lists of known and predicted crystals by earlier calculations and learned potentials' estimates, so one may have been missed. Unmeasured cells that seem to be only the host with a little of the guest weren't counted.", "Between the charges +1 and 0 this Na's Bader charge changes by only 0.01 e, so the carriers that make that difference probably lie mostly on the host's atoms."], "on HSE06": ["Our DFT code then relaxed the perfect cell and three of the defect's structures in HSE06, on the same lattice. The perfect cell's atoms hardly moved. The valence-band top is the perfect cell's highest level, moved by HSE06's step from its k-point to the true top, and the gap of 2.0 eV is HSE06's by our DFT code.", "A charge of −1 isn't counted, since its last carriers may belong to the host, and stay near the defect only in so small a cell. But it may be a real state of the defect.", "At each structure's end our DFT code searched for a lower electronic state, with the net spin free. The atoms were held in that search, so it can miss a state that is lower only once they have moved. For the states that count it found none more than 0.03 eV lower.", "With r²SCAN, VASP also relaxed the states that are stable or nearly so in a larger supercell, of 120 atoms whose images lie 12.7 Å apart, and corrected them likewise. That changed their energies by −0.01 eV at +1 and +0.10 eV at 0. HSE06 wasn't run in that cell, and its energies at those charges are given the same changes. A still larger cell might move a level by up to as much again, either way. Any other charge takes the change of the nearest one that was repeated.", "As the Fermi level rises through the gap, the defect's charge seems to go from +1 to 0, then −1. (+1/0) lies 1.72 eV above the valence-band top and 0.32 eV below the conduction-band bottom. (0/−1) isn't settled, and came out 1.73 eV above the valence-band top and 0.30 eV below the conduction-band bottom.", "At a charge of +1, it has 4 O at 2.28 Å and 6 Cu at 2.45 to 2.75 Å, and 2 Cu atoms have moved 0.9 to 1.0 Å away from it. At a charge of 0, with one unpaired electron and 65% of the atoms' spin on six Cu and one O, it has 4 O at 2.23 to 2.30 Å and 3 Cu at 2.63 to 2.70 Å, and 2 Cu atoms have moved 1.0 to 1.3 Å away from it.", "The defect's own relaxation in HSE06 gained 0.10 eV at +1, 0.11 eV at 0 and 0.15 eV at −1.", "At a charge of 0 the defect can capture a hole from the valence-band top, which frees 1.72 eV. The atoms then move, by 11.4 amu^½ Å in mass-weighted distance, and give 0.61 eV to phonons, so the emission peaks at 1.10 eV. Of that relaxation, 0.03 eV is the correction for the cell's size, mostly for the ions' polarisation beyond it. The motion and its forces are only those within the cell. By the forces that set off that motion, the phonons' mean energy is 27 meV. That makes the band 0.30 eV wide at half its height in the cold, and 0.44 eV at 300 K. The two states' parabolas cross 0.49 eV up, which is the classical barrier to capture without light. Any error in HSE06's gap passes into these energies. Stiff modes rule the phonons' mean energy, and far softer ones the atoms' motion, so that Huang–Rhys factor can't be trusted. This hybrid's light, as it's calculated here, wasn't checked against measurement.", "At a charge of −1 the defect has more electrons than its kind usually holds. The extra electrons may be trapped on the host's atoms beside it, and no run shows whether they would be lower if trapped far away."], "on DD-RSH-CAM": ["Our DFT code then relaxed the perfect cell and three of the defect's structures in DD-RSH-CAM, on the same lattice. The perfect cell's atoms hardly moved. The valence-band top is the perfect cell's highest level, moved by DD-RSH-CAM's step from its k-point to the true top, and the gap of 2.3 eV is DD-RSH-CAM's by our DFT code. DD-RSH-CAM's share of exact exchange falls from 100% at short range to 12% at long range, which is the inverse of the crystal's electronic permittivity, and is half way between at 0.3 Å. In our tests DD-RSH-CAM gives Cu₂O its measured gap, but makes those of CuCl, CuBr and CuI 0.5 to 0.8 eV too wide.", "At each structure's end our DFT code searched for a lower electronic state, with the net spin held, since that search didn't finish in the perfect cell. The atoms were held in that search, so it can miss a state that is lower only once they have moved. For the states that count it found none more than 0.03 eV lower.", "With r²SCAN, VASP also relaxed the states that are stable or nearly so in a larger supercell, of 120 atoms whose images lie 12.7 Å apart, and corrected them likewise. That changed their energies by −0.01 eV at +1 and +0.10 eV at 0. DD-RSH-CAM wasn't run in that cell, and its energies at those charges are given the same changes. A still larger cell might move a level by up to as much again, either way. Any other charge takes the change of the nearest one that was repeated.", "As the Fermi level rises through the gap, the defect's charge seems to go from +1 to 0. (+1/0) isn't settled, and came out 1.77 eV above the valence-band top and 0.57 eV below the conduction-band bottom. No negative state was found to be stable in the gap (though the crossing (0/−1) lies only 0.11 eV inside the conduction band).", "That puts (+1/0) 0.56 eV below HSE06's conduction-band bottom.", "At a charge of +1, it has 4 O at 2.28 Å and 6 Cu at 2.44 to 2.73 Å, and 2 Cu atoms have moved 0.9 to 1.0 Å away from it. At a charge of 0, with one unpaired electron, it has 4 O at 2.22 to 2.32 Å and 3 Cu at 2.60 to 2.69 Å, and 2 Cu atoms have moved 1.0 to 1.3 Å away from it.", "The defect's own relaxation in DD-RSH-CAM gained 0.18 eV at +1, 0.24 eV at 0 and 0.24 eV at −1.", "The following capture's numbers are only for information, and aren't settled, since its level isn't. At a charge of 0 the defect can capture a hole from the valence-band top, which frees 1.77 eV. The atoms then move, by 11.1 amu^½ Å in mass-weighted distance, and give 0.71 eV to phonons, so the emission peaks at 1.06 eV. Of that relaxation, 0.04 eV is the correction for the cell's size, mostly for the ions' polarisation beyond it. The motion and its forces are only those within the cell. By the forces that set off that motion, the phonons' mean energy is 28 meV, and so the Huang–Rhys factor is 26. That makes the band 0.33 eV wide at half its height in the cold, and 0.47 eV at 300 K. The two states' parabolas cross 0.40 eV up, which is the classical barrier to capture without light. Any error in DD-RSH-CAM's gap passes into these energies."]}, "run_times": ["HSE06 single point, with a search for lower states, in our DFT code, 2 runs (54 to 55 atoms): 178 to 450 s each on 8 vCPUs (AMD EPYC).", "HSE06 relaxation, with a search for lower states, in our DFT code, 5 runs (54 to 55 atoms): 210 to 1,708 s each on 8 vCPUs (AMD EPYC, Intel Xeon).", "HSE06 band edges of the host in our DFT code (6 atoms): 7 s on 16 vCPUs (AMD EPYC).", "DD-RSH-CAM single point, with a search for lower states, in our DFT code, 2 runs (54 to 55 atoms): 207 to 2,666 s each on 8 vCPUs (AMD EPYC).", "DD-RSH-CAM relaxation, with a search for lower states, in our DFT code, 5 runs (54 to 55 atoms): 257 to 2,641 s each on 8 vCPUs (AMD EPYC, Intel Xeon).", "DD-RSH-CAM band edges of the host in our DFT code (6 atoms): 8 s on 16 vCPUs (AMD EPYC).", "HSE06 single point of a reference in our DFT code (1 atoms): 18 s on 8 vCPUs (AMD EPYC).", "r²SCAN single point, with a search for lower states, in our DFT code, 3 runs (54 to 55 atoms): 46 to 116 s each on 8 vCPUs (AMD EPYC, Intel Xeon).", "r²SCAN single point of a reference in our DFT code (1 atoms): 4 s on 8 vCPUs (AMD EPYC).", "G₀W₀ of the host in our DFT code (6 atoms): 28 s on 16 vCPUs (Intel Xeon).", "G₀W₀ of a doped supercell in our DFT code (55 atoms): 82 s on 16 vCPUs (Intel Xeon)."]}